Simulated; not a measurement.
{"formula": "ZnSiO3", "space_group": "C2/c", "property": "electric field gradients and quadrupole couplings", "method": {"name": "r²SCAN", "program": "dft", "known_error": "In our tests on 74 crystals, 83 quadrupole couplings of various elements lay typically 10% from the measured ones, and within 25% four times in five, though small ones can be far off."}, "notes": ["The gradients are for atoms at rest. Vzz is the tensor's principal value of largest size. A coupling is the size of eQVzz/h, for the isotope's tabulated quadrupole moment Q (Stone, IAEA, INDC(NDS)-0833, 2021). A site's number counts its element's sites in the structure's order.", "The remaining notes are on the crystal's structure and ground state.", "The measured crystal that matches it was made under high pressure, and may be only metastable at normal pressure.", "The gap in r²SCAN is typically 20 to 30% too narrow, by our tests."], "values": {"sites": {"Zn1": {"Vzz_1e21_V_per_m2": -6.17, "asymmetry": 0.11, "Vzz_axis": "towards a neighbouring O", "isotope": "67Zn", "quadrupole_coupling_size_MHz": 18.2, "highest_NQR_line_MHz": 5.44}, "Zn2": {"Vzz_1e21_V_per_m2": -9.46, "asymmetry": 0.38, "Vzz_axis": "towards a neighbouring O", "isotope": "67Zn", "quadrupole_coupling_size_MHz": 27.9, "highest_NQR_line_MHz": 8.15}, "Si": {"Vzz_1e21_V_per_m2": -2.18, "asymmetry": 0.34}, "O1": {"Vzz_1e21_V_per_m2": -6.5, "asymmetry": 0.74, "isotope": "17O", "quadrupole_coupling_size_MHz": 4.02, "highest_NQR_line_MHz": 1.11}, "O2": {"Vzz_1e21_V_per_m2": 4.53, "asymmetry": 0.27, "isotope": "17O", "quadrupole_coupling_size_MHz": 2.8, "highest_NQR_line_MHz": 0.829}, "O3": {"Vzz_1e21_V_per_m2": 8.75, "asymmetry": 0.25, "isotope": "17O", "quadrupole_coupling_size_MHz": 5.42, "highest_NQR_line_MHz": 1.61}}}, "structure": {"cell": {"a": 9.8, "b": 9.205, "c": 5.294, "beta": 111.73}, "sites": [["Zn", "4e", 0, 0.109, 0.25], ["Zn", "4e", 0, 0.7661, 0.25], ["Si", "8f", 0.1976, 0.4154, 0.2334], ["O", "8f", 0.1207, 0.2606, 0.1253], ["O", "8f", 0.1231, 0.0865, 0.644], ["O", "8f", 0.1448, 0.4735, 0.4737]], "relaxed_in": "r²SCAN", "starting_structure": "a measured one from the Crystallography Open Database"}, "ground_state": {"method": "r²SCAN", "program": "dft", "energy_above_hull_meV_per_atom": 28, "magnetic_order": "none"}, "run_times": {"this_property": ["r²SCAN single point with electric field gradients (20 atoms, 175 k-points): 4 s on 16 vCPUs (AMD EPYC)."]}}